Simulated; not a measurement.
{"formula": "Sc6Mg3O", "space_group": "R-3m", "property": "electric field gradients and quadrupole couplings", "method": {"name": "r²SCAN", "program": "dft", "known_error": "In our tests on 74 crystals, none a known magnet or with a U, 83 quadrupole couplings lay typically 10% from the measured ones, but small ones can be far off, and in four salts with nearly degenerate d orbitals Fe's Mössbauer splittings were mostly 1.6 to 3 times too large."}, "notes": ["The gradients are for atoms at rest. Vzz is the tensor's principal value of largest size. A coupling is the size of eQVzz/h, for the isotope's tabulated quadrupole moment Q (Stone, IAEA, INDC(NDS)-0833, 2021). A site's number counts its element's sites in the structure's order.", "The gradients are those of the magnetic state, whose order, uneven filling of the orbitals or slight distortion can give a site a gradient or an asymmetry that the structure's symmetry forbids. Where it makes a site's atoms differ, the largest is given. An NQR line leaves out the hyperfine field of that order, which would split it."], "caution": "Some of these results are doubtful; see the notes after them.", "structure": {"cell": {"a": 9.685, "c": 15.794}, "sites": [["Sc", "18h", 0.1084, 0.8916, 0.4186], ["Sc", "18h", 0.1111, 0.8889, 0.0788], ["Mg", "18h", 0.1089, 0.8911, 0.7523], ["O", "3a", 0, 0, 0], ["O", "3b", 0, 0, 0.5]], "relaxed_in": "r²SCAN", "starting_structure": "a calculated one from the Alexandria database"}, "values": {"sites": {"Sc1": {"Vzz_1e21_V_per_m2": -1.26, "asymmetry": 0.45, "Vzz_axis": "towards a neighbouring O", "isotope": "45Sc", "quadrupole_coupling_size_MHz": 6.7, "highest_NQR_line_MHz": 1.41}, "Sc2": {"Vzz_1e21_V_per_m2": -1.91, "asymmetry": 0.35, "Vzz_axis": "towards a neighbouring O", "isotope": "45Sc", "quadrupole_coupling_size_MHz": 10.1, "highest_NQR_line_MHz": 2.15}, "Mg": {"Vzz_1e21_V_per_m2": 0.77, "asymmetry": 0.09, "isotope": "25Mg", "quadrupole_coupling_size_MHz": 3.7, "highest_NQR_line_MHz": 1.11}, "O1": {"Vzz_1e21_V_per_m2": -0.8, "asymmetry": 0.0, "isotope": "17O", "quadrupole_coupling_size_MHz": 0.496, "highest_NQR_line_MHz": 0.149}, "O2": {"Vzz_1e21_V_per_m2": 0.35, "asymmetry": 0.0, "isotope": "17O", "quadrupole_coupling_size_MHz": 0.215, "highest_NQR_line_MHz": 0.064}}}, "ground_state": {"method": "r²SCAN", "program": "dft", "energy_above_hull_meV_per_atom": 82, "magnetic_order": "ferromagnetic", "kind_of_order_is_decided_in_this_method": false}, "notes_on_the_results": {"notes": ["At Mg, O1 and O2, a coarser mesh of k-points may change the gradient by up to a quarter, or by 0.04 × 10²¹ V/m² where it is small.", "The remaining notes are on the crystal's structure and ground state.", "The magnetic order is undecided, since the lowest states are too close to rank with confidence. DFT often gives a metal weak moments that the real one lacks, so this one's may not be real."]}, "run_times": {"this_property": ["r²SCAN single point with electric field gradients, 2 runs (20 atoms, spin-polarised): 55 s (200 k-points) and 2.0 min (484 k-points) on 16 vCPUs (AMD EPYC)."]}}